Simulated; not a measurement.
{"formula": "YAgTeSe", "space_group": "P2_1", "property": "dielectric response", "method": {"name": "r²SCAN perturbation theory for the field, and r²SCAN+rVV10 finite displacements for the vibrations, at 0 K", "program": "dft", "known_error": "In our tests against measurements, in r²SCAN, electronic permittivities over 5, in transition metals' compounds, were typically 16% too high (12 crystals), and static ones under 20 in those compounds were 13% off (10, mostly measured at room temperature)."}, "notes": ["In our tests on crystals that have gaps under 1.5 eV and no Pb or Bi, the electronic permittivity was up to 40% off.", "The indices and the reflectance, at normal incidence, hold well below the gap and above the vibrations, and the polarisability is by Clausius and Mossotti's relation. A single permittivity is a mean over directions, and the single index and the reflectance follow from the mean electronic permittivity. The principal indices are listed lowest first, and the birefringence is their spread.", "Tensors have x along a and y in the plane of a and b, and a Born tensor is that of the atom at its site's listed position, with a row for each direction of the field.", "The listed frequencies are harmonic, at Γ and transverse, with each degenerate set given once. Stability away from Γ wasn't calculated.", "The static permittivity is for a cell that keeps its shape, so it leaves out any part from a piezoelectric strain.", "The values leave out spin–orbit coupling.", "The remaining notes are on the crystal's structure and ground state.", "r²SCAN+rVV10 puts Cu's and Ag's filled d levels too high, so such a compound's gap is typically 0.6 to 1.1 eV too narrow, and can close."], "caution": "Some of these results are doubtful; see the notes after them.", "structure": {"cell": {"a": 4.435, "b": 6.944, "c": 6.935, "beta": 91.11}, "sites": [["Ag", "2a", 0.0024, 0, 0.2471], ["Y", "2a", 0.2107, 0.4832, 0.2757], ["Te", "2a", 0.2921, 0.1963, 0.9476], ["Se", "2a", 0.2717, 0.7889, 0.546]], "relaxed_in": "r²SCAN+rVV10", "starting_structure": "a calculated one from the Open Quantum Materials Database"}, "values": {"static_permittivity": 17.5, "electronic_permittivity": 8.98, "ionic_permittivity": 8.49, "refractive_index": 3.0, "principal_refractive_indices": [2.912, 3.023, 3.051], "birefringence": 0.139, "reflectance_below_the_gap": 0.249, "electronic_polarisability_Å3_per_formula_unit": 18.5, "static_permittivity_tensor": [[16.7, 0, 0.9], [0, 17.7, 0], [0.9, 0, 18.0]], "electronic_permittivity_tensor": [[8.48, 0, 0.02], [0, 9.31, 0], [0.02, 0, 9.14]], "born_charges_e": [{"site": "Ag", "mean": 1.0, "tensor": [[0.79, -0.07, 0.04], [-0.07, 1.11, 0.07], [0.05, -0.1, 1.11]]}, {"site": "Y", "mean": 4.32, "tensor": [[4.46, -0.06, -0.1], [-0.05, 4.24, 0.21], [0.01, 0.26, 4.26]]}, {"site": "Te", "mean": -2.44, "tensor": [[-2.4, 0.03, 0.06], [0.07, -2.42, -0.92], [0.1, -0.8, -2.51]]}, {"site": "Se", "mean": -2.88, "tensor": [[-2.85, 0.01, 0], [-0.14, -2.92, -0.87], [-0.16, -0.91, -2.86]]}], "infrared_active_frequencies_cm-1": [36, 50, 50, 63, 65, 78, 87, 92, 123, 123, 126, 129, 131, 143, 147, 154, 161, 169, 171, 178, 185], "permittivity_that_each_adds": [0.01, 0.14, 0.29, 0.17, 0.0, 0.01, 0.01, 0.26, 0.15, 0.29, 1.53, 1.05, 0.01, 0.05, 1.68, 0.0, 0.48, 0.07, 0.68, 1.05, 0.54], "other_optical_frequencies_cm-1": [], "highest_polar_longitudinal_frequency_cm-1": 218}, "ground_state": {"method": "r²SCAN+rVV10", "program": "dft", "energy_above_hull_meV_per_atom": 48, "magnetic_order": "none"}, "notes_on_the_results": {"notes": ["The least direct gap is only 1.04 eV in r²SCAN+rVV10, whose gaps are usually too narrow, so the electronic permittivity and the figures that grow with it may be too large. In our tests r²SCAN's ε∞ was 7% above measurement in GaAs, but 29% in Cu₂O, whose band edge has d states.", "Of the 8.49 that the ions add to the mean permittivity, 1.68 comes from the vibration at 147 cm⁻¹ (kinetic energy 55% Y and 35% Se), 1.53 from that at 126 cm⁻¹ (43% Se, 28% Ag, 16% Te and 13% Y) and 1.05 from that at 129 cm⁻¹ (38% Te, 34% Ag and 20% Se). The lowest vibration that adds 0.1 or more is at 50 cm⁻¹ (38% Ag, 32% Te and 23% Y), and adds 0.14. The polar vibrations' mean frequency, weighted by what each adds and taken over inverse squares, is 118 cm⁻¹.", "The lowest optical vibration's kinetic energy is 85% Ag, and the highest one's 83% Se and 12% Y."]}, "run_times": {"this_property": ["r²SCAN+rVV10 finite-difference Γ-point phonons with their ground state (8 atoms, 112 k-points): 2.9 min on 16 vCPUs (Intel Xeon).", "r²SCAN DFPT permittivity and Born charges with their ground state (8 atoms, 112 k-points, further k-points of its own for the field's response): 55 s on 16 vCPUs (AMD EPYC).", "Together these used 61 vCPU-minutes."]}}